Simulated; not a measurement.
{"formula": "AgAlO2", "space_group": "R-3m", "property": "band gap's change with temperature", "method": {"name": "the non-adiabatic theory of Allen, Heine and Cardona, with r²SCAN's electrons and harmonic phonons from displaced atoms in a supercell, and a learned potential's thermal expansion", "program": "VASP 6.6.1, with our DFT code for the Born charges, the electronic permittivity and the expansion's effect on the gap; UPET 0.3.1 for the learned potentials; phonopy 4.13.0 to test the phonons; and our own scripts for the force constants, the longest polar waves, Fröhlich's estimate and the expansion", "known_error": "In our tests on tetrahedral group IV, III–V and II–VI semiconductors, 12 slopes near 300 K were typically 12% off measurement, mostly too gentle, and 15 zero-point shifts 40% off (most against the values in Miglio et al., arXiv:2011.12765), mostly too large in size, but other crystals may err far more: in LiH the method missed nearly all of the gap's measured fall from 0 to 300 K."}, "notes": ["Each shift, and each change of the cell, is from the static crystal, whose atoms are at rest. A band edge's shift is positive upward in energy. The edges' wave vectors are the ground state's, and a real or warm crystal may order its valleys otherwise. Excitons, spin–orbit coupling and the phonons' anharmonicity are left out.", "The thermal expansion is by the quasi-harmonic approximation to first order, in the learned potential PET-OMAD, on a structure that the potential relaxed and DFT didn't. Its strains are put on the cell that is given, and DFT gives their effect on the gap.", "Such potentials' expansions are typically 10 to 20% off measurement, and sometimes far more, and they often err on which axis expands more.", "The phonons were calculated in one supercell, of 128 atoms and with one wave vector for its electrons, and interpolated to a mesh of 26×26×26, with a correction for longer polar waves.", "A broadening of the levels by 20 meV leaves the polar phonons' part of the slope unsure by about 20%, and usually too steep.", "The real gap of some compounds of Ag widens with warming. If this is such a crystal, even the slope's sign may be wrong. After our tests, and with our DFT code, this method gave PbTe +0.03 meV/K in all and −0.08 at a fixed lattice, against a measured +0.3 to +0.5 (quoted in arXiv:1809.02643).", "Fröhlich's binding, αħω, is what the field of the polar phonons alone would give a carrier at its band edge, and is only for comparison. Its mass is the square of the mean of √m over directions and over the edge's bands, a polar phonon's energy from the edge.", "A band edge's k is in the reciprocal vectors of the cell that is given.", "The gap at 300 K is the ground state's gap plus the shift, so it has that gap's error.", "The remaining notes are on the crystal's structure and ground state.", "r²SCAN puts Cu's and Ag's filled d levels too high, so such a compound's gap is typically 0.8 to 1.5 eV too narrow, and can close."], "values": {"slope_at_300_K_meV_per_K": -0.34, "zero_point_shift_meV": -263, "shift_at_300_K_meV": -317, "change_from_0_to_300_K_meV": -54, "band_gap_at_300_K_in_r²SCAN_eV": 1.54, "by_vibrations_at_a_fixed_lattice": {"slope_at_300_K_meV_per_K": -0.29, "zero_point_shift_meV": -235, "shift_at_300_K_meV": -282}, "by_thermal_expansion": {"slope_at_300_K_meV_per_K": -0.05, "zero_point_shift_meV": -28, "shift_at_300_K_meV": -35}, "valence_edge_at_a_fixed_lattice": {"at": "a point near k = (0.09, 0.45, 1)", "slope_at_300_K_meV_per_K": 0.05, "zero_point_shift_meV": 126, "shift_at_300_K_meV": 128}, "conduction_edge_at_a_fixed_lattice": {"at": "Γ", "slope_at_300_K_meV_per_K": -0.23, "zero_point_shift_meV": -109, "shift_at_300_K_meV": -154}, "frohlich_coupling": {"hole": 1.8, "electron": 1.0}, "frohlich_binding_meV": {"hole": 123, "electron": 68}, "frohlich_mass_m_e": {"hole": 2.0, "electron": 0.6}, "mean_electronic_permittivity": 5.3, "mean_static_permittivity": 9.9, "mean_polar_phonon_meV": 68, "mean_phonon_meV": 49, "rms_displacement_along_one_axis_pm": {"O": {"0 K": 4.9, "300 K": 6.8}, "Al": {"0 K": 4.2, "300 K": 6.3}, "Ag": {"0 K": 3.6, "300 K": 7.7}}, "volume_change_in_a_learned_potential_percent": {"0 K": 0.9, "300 K": 1.31}, "axes_change_at_300_K_in_a_learned_potential_percent": {"a": 0.51, "c": 0.3}}, "measured": ["Measured: band gap 3.2 eV (3-layer polytype, powder, diffuse reflectance).", "Measured: optical gap 3.6 eV (powder, diffuse reflectance)."], "structure": {"cell": {"a": 2.88, "c": 18.39}, "sites": [["Ag", "3a", 0, 0, 0], ["Al", "3b", 0, 0, 0.5], ["O", "6c", 0, 0, 0.1148]], "relaxed_in": "r²SCAN", "starting_structure": "a calculated one from the Materials Cloud three-dimensional crystals database, as copied in the data set Massive Atomic Diversity"}, "ground_state": {"method": "r²SCAN", "program": "our DFT code", "energy_above_hull_meV_per_atom": 0, "band_gap_eV": 1.86, "magnetic_order": "none"}, "notes_on_the_results": {"notes": ["A second learned potential, PET-MAD, gives its own expansion, likewise of a structure that it relaxed, which moves the gap by −28 meV at 0 K and −33 meV at 300 K, with a slope of −0.047 meV/K.", "Halving that mesh moves the shifts at 0 and 300 K by 12 and 7 meV, and the slope by 0.03 meV/K.", "In VASP's runs for the vibrations, the gap between the wave vectors of the ground state's edges is 1.86 eV before any shift."]}, "run_times": {"this_property": ["Our DFT code, r²SCAN single point, 8 runs (4 atoms): from 2 s to 5 s (both of those: 1,024 k-points) on 4 vCPUs, summing to 27 s.", "Our DFT code, r²SCAN DFPT permittivity and Born charges with their ground state (4 atoms, 256 k-points, 256-point k-mesh for the field's response in a reduced basis): 32 s on 4 vCPUs (AMD EPYC).", "The learned potential PET-OMAD, relaxation, and quasi-harmonic phonons in supercells (4-atom unit cell): 39 s on 4 vCPUs (Intel Xeon).", "Our DFT code, r²SCAN single point with band energies, 8 runs (4 atoms, 256 k-points): from 1 s to 3 s (both of those: bands at 53 k-points) on 4 vCPUs (AMD EPYC), summing to 14 s.", "The learned potential PET-MAD, relaxation, and quasi-harmonic phonons in supercells (4-atom unit cell): 62 s on 4 vCPUs (AMD EPYC)."]}}